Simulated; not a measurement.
{"property": "binding of a point defect to a dislocation", "host": "Si", "host_structure": "diamond-cubic", "dislocation": "30° Shockley partial", "burgers_vector": "1/6⟨112⟩, 2.22 Å long", "line": "⟨110⟩", "glide_plane": "{111}", "form": "glide set, with its core atoms paired along the line", "defect": "interstitial B", "series": ["Interstitials at the 30° Shockley partial in Si, by defect", "Interstitial B at the dislocations of Si, by dislocation", "Interstitial B at the 30° Shockley partial in diamond-cubic elements, by host"], "definition": "The defect's energy in the perfect crystal less that at its best place found at the core, each over the same cell without it, so that a positive value means attraction. The defect is defined by the atoms added and removed, and may take any shape. The main value has the Fermi level at the middle of each method's own gap, and on each side the charge that HSE06 makes stable there, among those found. The cores' own bands keep their filling.", "cell": "A periodic cell of 576 atoms, 15.4 Å long along the line, has two straight dislocations of opposite sign, joined by a ribbon of intrinsic stacking fault. Each lies 18 Å from the nearest other, and the cell was strained to cancel its mean stress, except along the line. One dislocation takes the defect.", "method": "Plane-wave PAW DFT in our DFT code, at 0 K, with no vibrations or spin–orbit coupling. Every run has a cutoff of 330 eV (the middle of its fade, and below the program's default for many elements) and Gaussian smearing of 0.01 eV. r²SCAN relaxed the structures, at its own lattice. The values in HSE06 and a dielectric-dependent r²SCAN hybrid (8.5% exact exchange, which is 1/ε∞ in r²SCAN) are single points on those. Each supercell's energy follows our DFT code's search for lower electronic states, magnetic ones included. The reference is a perfect supercell of 576 atoms with the same length along the line. Forces are under 0.02 eV/Å, at the k-point (¼, ¼, ¼). Charged cells have Kumagai and Oba's correction, with r²SCAN's static permittivity (a mean of 11.7), and the two cells are aligned by the potential at the atoms farthest from the cores. A charge counts only where our own test finds its carriers bound to the defect, and not spread through the cell or along a core. A carrier that only a hybrid's own relaxation would trap is missed.", "search": "At the core the learned potential PET-MAD made 96 relaxations, from unlike hollows and other places and from random leaps. At each charge of the main search another learned potential relaxed 76 starts. In 128 more in all, the interstitial had changed places with a near atom. DFT relaxed 15 structures: the lowest of those, and at other charges its own lowest. The perfect crystal was searched likewise, with 15 in DFT.", "known_errors": "This kind of calculation missed its small check against measurements. In Si, r²SCAN binds neutral O 44% and neutral B 90% more strongly than measured, and neutral Au 53% more weakly, though measurements average over sites. A weaker check of sites, mostly against images of nitride alloys, passed with 9 of 10: in eight cases in GaN, AlN and diamond (four from one experiment) r²SCAN puts the solute on the observed side of the core, as its size alone would, and in GaN it picks the dislocation that gathers more Al, but not the one that gathers more Mg. Binding energies in other hosts, and the charge levels, are unchecked. In 15 repeats, a cell with 1.8 times the atoms changed r²SCAN's binding by 0.025 eV (3%) on average, and by up to 0.08 eV (20%) for a charged dopant in GaAs. In 5, a longer line changed it by 0.016 eV (1%) on average. In 29 random cases, two searches from different seeds, one twice as wide and neither with exchanges of atoms, gave main values within 0.05 eV in 25. For a vacancy and an interstitial in SiC they differed by 0.6 and 0.7 eV (19 and 66%). In 6 cases the energy at some charge differed by over 0.1 eV, so the other charges and the levels are less sure. On 67 bindings in 14 semiconductors, r²SCAN in VASP differed by 0.024 eV (2%) on average, and at most by 0.18 eV (43%), for Cu in InP. That leaves out five in which VASP ended in another spin state, and those in which it gave no value. In 58 tests of r²SCAN, PBEsol and RPBE on small cells, these settings gave forces within 0.5% of those at 600 eV with the default cores.", "charge": {"at_the_core": 0, "in_the_perfect_crystal": 1}, "binding_energy_eV": {"r²SCAN": 1.06, "HSE06": 0.96, "dielectric-dependent r²SCAN hybrid": 1.11}, "agreement": "All find attraction. They span 0.15 eV, or 14% of their mean size.", "by_charge": {"+3": {"r²SCAN at the core": "not calculated", "r²SCAN in the perfect crystal": "leaves holes in a band"}, "+1": {"r²SCAN at the core": "3 Si at 1.89–2.14 Å, 0.0 μB", "r²SCAN in the perfect crystal": "5 Si at 2.02–2.25 Å, 0.0 μB", "binding_eV": {"r²SCAN": 0.88, "HSE06": 0.8}}, "0": {"r²SCAN at the core": "4 Si at 2.00–2.19 Å, 1.0 μB", "r²SCAN in the perfect crystal": "4 Si at 1.98–2.13 Å, 1.0 μB", "binding_eV": {"r²SCAN": 1.37, "HSE06": 1.37}}, "−1": {"r²SCAN at the core": "4 Si at 1.95–2.06 Å, 0.0 μB", "r²SCAN in the perfect crystal": "4 Si at 1.94–2.09 Å, 0.0 μB", "binding_eV": {"r²SCAN": 1.51, "HSE06": 1.56}}, "−3": {"r²SCAN at the core": "not calculated", "r²SCAN in the perfect crystal": "leaves electrons in a band"}}, "charge_levels": {"about": "Transitions between the charges that count, in eV above the perfect crystal's valence edge, so with no shallow, hydrogen-like ones. HSE06 has only the charges that r²SCAN makes stable, or nearly so, in or near its gap, at the core or in the crystal. The core's are given only within the window in which the clean core stays neutral, as judged by the clean array's bands and by opening a bond to trap two carriers.", "r²SCAN": {"crystal's_gap": 0.77, "in_the_perfect_crystal": {"+1/−1": 0.64}, "window": [0.14, 0.73], "at_the_core": {"+1/0": 0.2, "0/−1": 0.44}, "binding_eV_with_the_Fermi_level_at_the_window's_ends": [0.88, 1.51]}, "HSE06": {"crystal's_gap": 1.15, "in_the_perfect_crystal": {"+1/−1": 0.89}, "window": [0.16, 1.11], "at_the_core": {"+1/0": 0.42, "0/−1": 0.6}, "binding_eV_with_the_Fermi_level_at_the_window's_ends": [0.8, 1.56]}}, "by_place": {"about": "r²SCAN's binding at each unlike place that it relaxed, with the charge +1 there and in the perfect crystal.", "columns": ["x from the core's middle (Å)", "y", "the clean site's volume (% over the crystal's)", "nearest atoms", "binding (eV)"], "rows": [[0.5, 0.6, 1.3, "3 Si at 1.89–2.14 Å", 0.88], [0.9, 0.7, 1.3, "4 Si at 1.96–2.23 Å", 0.86], [-0.3, 0.7, 1.1, "3 Si at 1.88–2.17 Å", 0.83], [0.3, 0.9, 1.3, "4 Si at 1.97–2.35 Å", 0.83], [-0.6, 1.1, 1.2, "3 Si at 1.88–2.01 Å", 0.79], [0.0, 0.8, 1.2, "4 Si at 1.93–2.08 Å", 0.7]]}, "structures_in_r²SCAN": {"about": "Of the main states. Atoms are given in Å from the guest, with z along the line, and at the core y normal to {111}. The crystal's nearest neighbours are 2.36 Å apart. An interstitial's clean site is the six nearest atoms of the clean cell. A Löwdin charge depends on its basis, and suits only a comparison of the two places.", "clean_core": {"period_ang": 7.7, "in_7.70_ang_of_line": {"rings_of_3_4_5_or_7_atoms": {"5": 3}, "atoms_without_their_four_usual_neighbours": {}}, "shortest_and_longest_bonds_ang": {"Si–Si": [2.31, 2.46]}, "least_and_greatest_bond_angle_deg": [90, 126]}, "at_the_core": {"ang_from_the_core's_middle": 1.1, "side": "the extra half-plane's (compressed)", "clean_site's_Voronoi_volume_percent_over_the_crystal's": 1.3, "electron's_potential_energy_at_the_clean_site_over_the_far_atoms'_eV": 0.02, "nearest_atoms": "4 Si at 2.00–2.19 Å", "host_atoms_that_moved_over_0.3_bonds": 1, "Lowdin_charge_e": -0.57, "moment_added_to_the_cell_muB": 1.0, "guest's_Hirshfeld_moment_muB": 0.27, "atoms": ["B 0.00 0.00 0.00", "Si -0.40 -0.31 1.94", "Si -0.33 -0.17 -1.99", "Si 1.60 -1.15 0.66", "Si -0.30 1.93 0.99", "Si 2.85 -0.44 -1.22", "Si -2.52 -1.23 1.57", "Si -1.52 2.83 -0.79", "Si -0.40 2.05 -2.70", "Si 1.86 2.76 0.96", "Si -2.41 -1.20 -2.28", "Si 1.54 -1.20 -3.05", "Si -3.58 -0.43 -0.40", "Si 2.91 1.93 -1.00", "Si 1.28 -3.52 0.37", "Si 2.62 -0.43 2.72", "Si -3.67 1.92 -0.55"]}, "in_the_perfect_crystal": {"nearest_atoms": "5 Si at 2.02–2.25 Å", "host_atoms_that_moved_over_0.3_bonds": 1, "Lowdin_charge_e": -0.68, "moment_added_to_the_cell_muB": 0.0, "charge_correction_eV": 0.07, "atoms": ["B 0.00 0.00 0.00", "Si 0.00 -2.02 0.00", "Si 0.00 2.10 0.00", "Si -2.13 -0.69 0.00", "Si 1.07 -0.70 1.85", "Si 1.07 -0.69 -1.85", "Si -1.09 3.04 1.89", "Si -1.09 3.04 -1.90", "Si 2.19 3.04 0.00", "Si -3.32 -0.03 1.94", "Si 3.34 -0.03 1.90", "Si -3.32 -0.03 -1.94", "Si 3.34 -0.03 -1.90", "Si -0.02 -0.03 3.85", "Si -0.02 -0.03 -3.85", "Si 1.12 -3.16 1.94", "Si 1.12 -3.16 -1.94", "Si -2.24 -3.16 0.00"]}}, "run_times": ["r²SCAN relaxation of the host alone in the dipole's cell, with a search for lower electronic states, in our DFT code (576 atoms): 293 s on 32 vCPUs (AMD EPYC).", "a search of a defect's sites and shapes, with the learned potential PET-MAD, 2 runs (576 atoms): 284 to 667 s each on 16 vCPUs (AMD EPYC, Intel Xeon).", "r²SCAN relaxation of the defect in the dipole's cell, with a search for lower electronic states, in our DFT code, 14 runs (577 atoms): 482 to 2,092 s each on 32 vCPUs (AMD EPYC, Intel Xeon).", "relaxations with a learned potential, and not DFT, 15 runs (577 atoms): 6 to 23 s each on one shared H100.", "r²SCAN relaxation of the defect in the dipole's cell, with a search for lower electronic states, in our DFT code (577 atoms): 44 s on one H100.", "r²SCAN relaxation of the host after the guest has left, in the dipole's cell, with a search for lower electronic states, in our DFT code, 3 runs (576 atoms): 535 to 644 s each on 32 vCPUs (AMD EPYC).", "r²SCAN relaxation of the host after the guest has left, in the dipole's cell, with a search for lower electronic states, in our DFT code, 2 runs (576 atoms): 25 to 26 s each on one H100.", "HSE06 single point of the defect in the dipole's cell, with a search for lower electronic states, in our DFT code (577 atoms): 43 s on one H200.", "HSE06 single point of the host alone in the dipole's cell, with a search for lower electronic states, in our DFT code (576 atoms): 46 s on one H100.", "HSE06 single point of the defect in the dipole's cell, with a search for lower electronic states, in our DFT code, 2 runs (577 atoms): 47 to 54 s each on one H100.", "r²SCAN relaxation of carriers that the clean core traps, in the dipole's cell, with a search for lower electronic states, in our DFT code, 2 runs (576 atoms): 335 to 360 s each on 32 vCPUs (AMD EPYC).", "dielectric-dependent r²SCAN hybrid single point of the defect in the dipole's cell, with a search for lower electronic states, in our DFT code (577 atoms): 69 s on one H100.", "dielectric-dependent r²SCAN hybrid single point of the host alone in the dipole's cell, with a search for lower electronic states, in our DFT code (576 atoms): 57 s on one H200.", "r²SCAN relaxation of the host alone in the perfect supercell, with a search for lower electronic states, in our DFT code (576 atoms): 321 s on 32 vCPUs (AMD EPYC).", "r²SCAN relaxation of the defect in the perfect supercell, with a search for lower electronic states, in our DFT code, 14 runs (577 atoms): 323 to 1,119 s each on 32 vCPUs (AMD EPYC).", "r²SCAN relaxation of the defect in the perfect supercell, with a search for lower electronic states, in our DFT code (577 atoms): 64 s on one H100.", "HSE06 single point of the defect in the perfect supercell, with a search for lower electronic states, in our DFT code (577 atoms): 44 s on one H200.", "HSE06 single point of the host alone in the perfect supercell, with a search for lower electronic states, in our DFT code (576 atoms): 47 s on one H100.", "HSE06 single point of the defect in the perfect supercell, with a search for lower electronic states, in our DFT code, 2 runs (577 atoms): 51 to 52 s each on one H100.", "dielectric-dependent r²SCAN hybrid single point of the defect in the perfect supercell, with a search for lower electronic states, in our DFT code (577 atoms): 55 s on one H200.", "dielectric-dependent r²SCAN hybrid single point of the host alone in the perfect supercell, with a search for lower electronic states, in our DFT code (576 atoms): 56 s on one H200."]}